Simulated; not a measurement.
{"formula": "Rb2Ag2BaI6", "space_group": "C2/m", "property": "relaxed structure and formation energy", "method": {"name": "r²SCAN+rVV10", "program": "our DFT code"}, "notes": ["A learned potential took the relaxation's first steps, and DFT finished it. No distortion of lower symmetry was looked for, except any that an order of spins or orbitals brings, so the crystal may be unstable against one.", "The values with spin–orbit coupling rest on a further run, with no atom moved. All the others leave it out. In our tests on six compounds, our DFT code and VASP differed by 0.01 eV per atom on average in the coupling's effect on the formation energy.", "The hull is built from a list of measured and predicted phases of these elements, in the same method. Most of those were relaxed by a learned potential and then loosely by DFT, which in a few left the potential's cell as it was.", "In our tests the cohesive energies of 22 transition metals missed by 0.4 eV per atom on average, and a compound carries its elements' errors in proportion.", "A label such as I1 counts that element's sites, in the structure's order.", "Our list of phases has no other structure of this formula, so none was compared.", "r²SCAN+rVV10 puts Cu's and Ag's filled d levels too high, so such a compound's gap is typically 1 to 2 eV too narrow, and can close."], "values": {"formation_energy_eV_per_atom": -1.207, "energy_above_hull_meV_per_atom": 97, "cohesive_energy_eV_per_atom": 2.93, "band_gap_eV": 2.86, "gap_is_direct": false, "least_direct_gap_eV": 3.07, "density_g_per_cm3": 4.25, "volume_Å3_per_atom": 45.69, "magnetic_order": "none", "formation_energy_with_spin_orbit_eV_per_atom": -1.192, "band_gap_with_spin_orbit_eV": 2.79, "least_direct_gap_with_spin_orbit_eV": 2.92, "dimensions_of_bonding": 3, "is_polar": false, "nearest_neighbours_Å": {"Ag–I": 2.72, "Ba–I": 3.39, "Rb–I": 3.61}, "neighbours": {"Rb": "5 I (1 at 3.61, 2 at 3.66 and 2 at 3.70 Å) [distorted RbI₅ square pyramid]", "Ag": "3 I (1 at 2.72 and 2 at 2.80 Å) and 1 Ag at 2.86 Å [AgI₃, with angles of 99 and 126°]", "Ba": "6 I (2 at 3.39 and 4 at 3.41 Å) [BaI₆ octahedron, angles 81 to 99°]", "I1": "1 Ag at 2.72 Å, 1 Ba at 3.39 Å and 1 Rb at 3.61 Å", "I2": "1 Ag at 2.80 Å, 1 Ba at 3.41 Å and 2 Rb at 3.66 and 3.70 Å"}, "lowest_mixture_of_other_formulas": [{"formula": "Rb2AgI3", "space_group": "Pnma", "share_of_atoms": 0.409, "formation_energy_eV_per_atom": -1.249, "structure_is_from": "the Materials Project"}, {"formula": "RbBa2I5", "space_group": "P2_1/c", "share_of_atoms": 0.364, "formation_energy_eV_per_atom": -2.012, "structure_is_from": "the Materials Project"}, {"formula": "AgI", "space_group": "P6_3mc", "share_of_atoms": 0.227, "formation_energy_eV_per_atom": -0.269, "structure_is_from": "the Materials Project"}], "energy_above_that_mixture_meV_per_atom": 97}, "structure": {"cell": {"a": 15.392, "b": 8.683, "c": 8.591, "beta": 118.89}, "sites": [["Rb", "4i", 0.242, 0, 0.6977], ["Ag", "4i", 0.4466, 0, 0.3101], ["Ba", "2a", 0, 0, 0], ["I", "4i", 0.2447, 0, 0.12], ["I", "8j", 0.0721, 0.2555, 0.341]], "relaxed_in": "r²SCAN+rVV10", "before_relaxation": {"source": "a calculated one from the Alexandria database", "space_group": "C2/m", "cell": {"a": 15.373, "b": 8.99, "c": 8.981, "beta": 119.1}, "sites": [["Rb", "4i", 0.238, 0, 0.6921], ["Ag", "4i", 0.4535, 0, 0.3025], ["Ba", "2a", 0, 0, 0], ["I", "4i", 0.2481, 0, 0.1094], ["I", "8j", 0.0708, 0.2511, 0.3321]]}}, "notes_on_the_results": {"notes": ["Through its 3 I, Ag shares corners with 3 Ba. Through its 6 I, Ba shares corners with 6 Ag. That count leaves out Rb.", "The formation energy is relative to bcc Rb, fcc Ag, bcc Ba and solid I₂.", "No moments survive from a start with parallel spins.", "The band gap is indirect, from the zone-boundary point k = (0, 0, 0.5) to the zone-boundary point k = (1, 0, 0). The least direct gap lies at a point near k = (0, 0, 0.07). Here k is in the reciprocal axes of the conventional cell."], "on_the_method": {"known_error": "On compounds with a large volume per atom in our tests, it missed measured formation enthalpies by 0.06 eV per atom and volumes by 1.7% on average. Its competing phases and elements may have used any of our builds. Put on one zero, their energies agreed within 0.13 meV per atom in nine of ten, but about one magnetic run in fifty ended in another state."}}, "run_times": {"relaxation_and_ground_state": ["The learned potential PET-MAD, first guess at the structure, which DFT may not use (11 atoms): 14 s on 4 vCPUs (AMD EPYC).", "Our DFT code, r²SCAN+rVV10 single point, 2 runs (11 atoms): 17 s (16 k-points) and 51 s (24 k-points, spin-polarised) on 4 vCPUs (Intel Xeon).", "Our DFT code, r²SCAN+rVV10 relaxation, 2 runs (11 atoms): 6 s (96 k-points, 2 steps) and 13 s (24 k-points, 7 steps) on 16 vCPUs.", "Our DFT code, r²SCAN+rVV10 single point with band energies, 2 runs (11 atoms, 24 k-points): 5 s (bands at 26 k-points) and 31 s (bands at 65 k-points) on 16 vCPUs.", "Our DFT code, r²SCAN+rVV10 single point with band energies (11 atoms, 24 k-points, bands at 15 k-points): 32 s on 4 vCPUs (Intel Xeon).", "Our DFT code, r²SCAN+rVV10+SOC single point with band energies (11 atoms, 16 k-points, bands at 12 k-points): 9 s on 16 vCPUs (AMD EPYC).", "Together these used 25 vCPU-minutes."]}}